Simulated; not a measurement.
{"step": "SiHCl3* → SiHCl2* + Cl*", "covered_by": "acac*, 5 in the cell, or 3.4 a nm²", "abbreviations": {"acac": "acetylacetonate, C5H7O2"}, "face": "CoSi₂(111)", "about": "Part of a network of reactions for the thermal atomic layer deposition of CoSi2 on itself. The slab was cut from the crystal at rev-vdW-DF2's lattice (a = 5.349 Å), and is 10.7 Å thick, with its lowest 50% of atoms held and Si outermost. In rev-vdW-DF2 it had the lowest surface energy of 18 endings of 9 low-index faces that aren't polar, each in its smallest cell, at chemical potentials midway between those of the film's equilibria with its two neighbouring solids. In rev-vdW-DF2's tests of this slab with Cl, CO and an adatom, a finer k-mesh than the energies' moved an energy of adsorption by up to 0.02 eV (1.6%), a wider cell (where the site was the same) by 0.01 eV (1.2%), and more held layers by 0.09 eV (7.5%), where the percentages are of those energies' mean size.", "method": "Plane-wave PAW DFT in our DFT code. rev-vdW-DF2 made the structures and vibrations, from starts that learned potentials proposed, and r²SCAN+rVV10, optB88-vdW and RPBE are single points on those structures. optB88-vdW is close kin to rev-vdW-DF2, so their agreement shows little. RPBE has no dispersion, so it binds large fragments too weakly, to the slab and to each other. A star marks what is adsorbed. Energies are electronic, with no zero-point energy unless they say so. PET-MAD ran with D3 dispersion. The slab is Co48Si96, with its lowest 72 atoms held, in a cell of 1.49 nm² by 32.5 Å, with a dipole correction. Its k-mesh is 2×2 shifted for structures and 3×3 shifted for energies, which are extrapolated from a Gaussian smearing of 0.2 eV. Each energy had a search for lower electronic states. rev-vdW-DF2's also tested for a magnet, and the other methods have spin only where it found one. In a bond or a structure the slab's atoms are marked (s) and the layer's (l), and z is from the slab's highest atom under the layer alone. Atoms count as bonded within 1.22 times the sum of their covalent radii plus 0.1 Å, and hollows of different stacking aren't told apart. Wavenumbers are with the slab held still, so by the reduced mass the stretch of a bond to one of its atoms is too low, by up to about half where that atom is much the lighter. The layer is held still too, so the stretch of a heavy atom's bond to one of its light atoms can be several times too low. The layer's copies are spectators, and whatever the equation names is added to them. Every structure has that same count, which stay whole on the slab but are arranged anew, and its energy is taken against the layer alone, as its own search arranged it, which needn't be the lowest way. What is added can squeeze the spectators into the rest of a small cell, which can cost more than on a wide face at this coverage. Only a metal atom that is added, bare or in a complex, may bond to spectators, and not if one of its ligands is their like. Any other bond to one counts as another species, and so as another step. Whether such a layer would form, or last at a process's temperature, isn't tested here. Each reactant and product is at its lowest found, in a cell of its own with the whole layer. But SiHCl3* was sought by landing the free molecule, so a lower form may lie behind a barrier. A path may pass through such a form, and the values still count from the given one.", "the_layer_alone_in_rev-vdW-DF2": {"copies_by_their_bonds": {"O to 1 Si (×2)": 5}}, "search": "The learned potential PET-MAD began 18 scans and 40 guesses with the bonds half made, tried tops in 80 further arrangements of the spectators, and refined the lowest. DFT tried 3 of its lowest paths, and a lower one may exist. Moves between sites, of the spectators too, are taken to be faster than the step.", "known_errors": ["Against 15 barriers of small molecules on Ru, Rh, Ir and NiAl, derived from measurements (three are those of functionals that match molecular beams, one of them RPBE), the mean absolute error was 0.41 eV (46% of the mean size) in rev-vdW-DF2, 0.50 (55%) in r²SCAN+rVV10, 0.35 (39%) in optB88-vdW and 0.16 (18%) in RPBE. On average rev-vdW-DF2 put the 7 from the gas 0.56 eV (77%) too low, the 5 splittings on the surface 0.29 eV (31%) too low and the 3 recombinations 0.28 eV (22%) too high. In rev-vdW-DF2, 29 differences between them of over 0.2 eV (0.87 on average) were 58% off, and 86% had the right sign. So rev-vdW-DF2 missed our pass mark (0.2 eV and 25%, with differences under 50% off and 85% right in sign). RPBE met it. Trends between faces are barely tested. No measured case had a halogen, a precursor or a large ligand, or was on Mo or a silicide.", "That check is of clean faces. Among spectators only two values were checked, water's binding among O on Ru and CO's barrier to burning among O on Rh (with 0.44 of a layer, against the measured 0.5), and the mean absolute error was 0.18 eV (20% of the mean size) in rev-vdW-DF2, 0.33 (37%) in r²SCAN+rVV10, 0.18 (21%) in optB88-vdW and 0.27 (30%) in RPBE. These are too few for a pass.", "A lower arrangement may exist. A fragment that is no step's reactant has seldom had such a start.", "Of 161 random states and tops on covered faces, a search twice as long from another seed found one lower by over 0.1 eV for 29 (18%), by 1.12 eV at most, and only a higher one for 25. It found one for 1 of the 2 that had none.", "In 14 random cases with no spin in the narrower cells, VASP's r²SCAN+rVV10 gave the saddles' heights over their two ends within 0.008 eV of this program's on average (1.0% of their mean size), and 0.04 eV at worst."], "outcome": "The top is a saddle that was converged on DFT's forces, with a negative curvature along its mode. DFT relaxations from its two sides gave the structures before and after it. Those could stop at 0.05 eV/Å, so either may be a shelf and no true minimum.", "top_above_the_reactants_eV": {"covered": {"r²SCAN+rVV10": 2.18, "optB88-vdW": 1.8, "RPBE": 2.76}, "clean": {"rev-vdW-DF2": 1.02, "r²SCAN+rVV10": 1.0, "optB88-vdW": 1.11, "RPBE": 1.32}}, "top_above_the_free_molecule_eV": {"covered": {"r²SCAN+rVV10": 1.83, "optB88-vdW": 1.33, "RPBE": 2.96, "signs": "agree"}, "clean": {"rev-vdW-DF2": 0.63, "r²SCAN+rVV10": 0.59, "optB88-vdW": 0.61, "RPBE": 1.54}}, "top_above_the_products_eV": {"covered": {"r²SCAN+rVV10": 5.15, "optB88-vdW": 1.68, "RPBE": 1.87}, "clean": {"rev-vdW-DF2": 1.79, "r²SCAN+rVV10": 1.96, "optB88-vdW": 1.72, "RPBE": 1.68}}, "reaction_energy_eV": {"covered": {"r²SCAN+rVV10": -2.97, "optB88-vdW": 0.12, "RPBE": 0.88, "signs": "differ"}, "clean": {"rev-vdW-DF2": -0.77, "r²SCAN+rVV10": -0.96, "optB88-vdW": -0.62, "RPBE": -0.36}}, "rates": {"about": "By transition-state theory, at kT/h over the highest in free energy of the top and the two sides, with no tunnelling, diffusion or count of equivalent paths. Where two fragments meet, a constant is per site, and is to be multiplied by both coverages. The adsorbate's atoms vibrate harmonically on a rigid slab, with imaginary modes and those under 50 cm⁻¹ raised to that, which understates the entropy of what is loosely bound. They leave out the layer's own vibrations and the entropy of its arrangements.", "°C": [200, 300, 400], "forward": {"rev-vdW-DF2_zero_point_change_to_the_top_eV": -0.07, "rev-vdW-DF2_prefactor_over_the_top_at_300_°C_per_s": "4.7e+12", "log10_rate_constant_per_s": {"rev-vdW-DF2": [-6.8, -3.3, -0.9], "r²SCAN+rVV10": [-9.8, -5.8, -3.0], "optB88-vdW": [-5.8, -2.5, -0.2], "RPBE": [-16.0, -10.9, -7.4], "range": [10.2, 8.4, 7.2], "range_without_RPBE": [4.0, 3.3, 2.8]}}, "backward": {"rev-vdW-DF2_zero_point_change_to_the_top_eV": -0.06, "rev-vdW-DF2_prefactor_over_the_top_at_300_°C_per_s": "5.8e+13", "log10_rate_constant_per_s": {"rev-vdW-DF2": [-14.5, -9.5, -6.0], "r²SCAN+rVV10": [-40.5, -31.0, -24.3], "optB88-vdW": [-3.6, -0.5, 1.7], "RPBE": [-5.6, -2.2, 0.2], "range": [36.9, 30.5, 26.0], "range_without_RPBE": [36.9, 30.5, 26.0]}}, "from_the_gas": {"about": "Of an ideal gas that is trapped at every collision, and then either leaves or takes this step, on 15 sites a nm². It assumes a free way to where the path begins, which may be a ready hole in the layer, so the real chance may be orders of magnitude lower.", "collisions_per_site_and_s_at_10_Pa": [6900.0, 6300.0, 5800.0], "log10_chance_per_collision_if_the_way_in_is_free": {"rev-vdW-DF2": [-19.9, -16.9, -14.7], "r²SCAN+rVV10": [-22.7, -19.1, -16.6], "optB88-vdW": [-17.4, -14.8, -12.9], "RPBE": [-34.7, -29.1, -25.1], "range": [17.3, 14.3, 12.2], "range_without_RPBE": [5.3, 4.3, 3.7]}}}, "in_rev-vdW-DF2": {"apart": {"SiHCl3*": "it lies clear of the slab", "Cl*": "Cl to 1 Si", "SiHCl2*": "Si to 1 Si"}, "along_the_path": {"before": {"eV_against_the_top_on_the_structures_mesh": -1.58, "parting_Cl1–Si2_Å": 2.05, "bonded": "it lies clear of the slab"}, "top": {"eV_against_the_top_on_the_structures_mesh": 0.0, "parting_Cl1–Si2_Å": 2.65, "bonded": "no bond to the slab"}, "after": {"eV_against_the_top_on_the_structures_mesh": -0.59, "parting_Cl1–Si2_Å": 4.38, "bonded": "Cl to 1 Co and 1 Si"}}, "at_the_top": {"bonds_to_the_slab_Å": "none, and the nearest contact is 2.75 Å", "own_bonds_Å": {"Cl1–Si2": 2.65, "Si2–H3": 1.52, "Si2–Cl4": 2.12, "Si2–Cl5": 2.15}, "bader_charge_e": -0.73, "bader_charges_e": {"Cl1": -0.52, "Si2": 1.91, "H3": -0.63, "Cl4": -0.74, "Cl5": -0.74}, "work_function_eV": {"the_layer_alone": 2.74, "with_it": 3.72}, "wavenumbers_cm-1": "152i 28 48 60 65 77 92 130 166 168 414 456 660 730 1982", "to_the_nearest_spectators_Å": ["Cl1–H(l) 2.41", "Cl1–H(l) 2.72", "Cl1–H(l) 2.79"], "structure_Å": "Cl1 0.00 0.00 2.07; Si2 -0.14 0.23 4.70; H3 -0.79 -1.02 5.25; Cl4 -1.52 1.75 5.25; Cl5 1.47 0.48 6.11; H(l) -2.09 -0.75 3.00; H(l) -0.53 2.65 2.39; H(l) 0.66 -2.69 2.46"}}, "notes": ["Some of the clean face's values are from a cell of another width.", "In RPBE the reactant lies above the free molecule at this structure, so barriers and rates from that state mean little there."], "doubts": ["Some of these results are doubtful; see the notes after them."], "notes_on_the_results": {"doubts": ["Cl*, with the layer, moves an atom of the slab by about 0.99 Å, so it doesn't simply lie on the face as that was cut.", "SiHCl2*, with the layer, moves an atom of the slab by about 0.96 Å, so it doesn't simply lie on the face as that was cut.", "Past the top one product has yet to bond to the surface. DFT didn't follow the rest of the way, so the barrier may be too low."]}, "run_times": ["a search for a fragment's layers with the learned potential PET-MAD (270 atoms): 12,859 s on 16 vCPUs (AMD EPYC).", "anneals by molecular dynamics, and relaxations with a learned potential, and not DFT (214 atoms): 112 s on one shared H100.", "relaxations with a learned potential, and not DFT (214 atoms): 5 s on one shared H100.", "rev-vdW-DF2 relaxation of a slab in our DFT code, 5 runs (214 atoms): 510 to 832 s each on 16 vCPUs (AMD EPYC).", "rev-vdW-DF2 single point on a slab in our DFT code, with a search for lower electronic states, 3 runs (214 to 219 atoms): 412 to 1,015 s each on 32 vCPUs (AMD EPYC, Intel Xeon).", "a search for a fragment's poses with the learned potential PET-MAD (149 atoms): 707 s on 16 vCPUs (AMD EPYC).", "a search for a step's saddles with the learned potential PET-MAD, 2 runs (149 to 219 atoms): 1,639 to 8,812 s each on 16 vCPUs (AMD EPYC, Intel Xeon).", "a search for a fragment's poses among spectators with the learned potential PET-MAD (219 atoms): 1,355 s on 16 vCPUs (Intel Xeon).", "rev-vdW-DF2 search for a saddle and its ends in our DFT code, with the learned potential PET-MAD choosing the steps (219 atoms): 3,780 s on 16 vCPUs (Intel Xeon).", "r²SCAN+rVV10 single point on a slab in our DFT code, with a search for lower electronic states, 3 runs (214 to 219 atoms): 208 to 325 s each on 32 vCPUs (AMD EPYC).", "optB88-vdW single point on a slab in our DFT code, with a search for lower electronic states, 3 runs (214 to 219 atoms): 80 to 109 s each on 32 vCPUs (AMD EPYC).", "RPBE single point on a slab in our DFT code, with a search for lower electronic states, 3 runs (214 to 219 atoms): 61 to 130 s each on 32 vCPUs (AMD EPYC, Intel Xeon).", "rev-vdW-DF2 single point on a slab in our DFT code, with a search for lower electronic states, 2 runs (214 atoms): 65 to 260 s each on 16 vCPUs (AMD EPYC, Intel Xeon).", "rev-vdW-DF2 force constants of an adsorbate by finite differences in our DFT code (219 atoms): 1,260 s on 16 vCPUs (Intel Xeon)."]}